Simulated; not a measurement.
{"material": "amorphous SiO₂/largely crystalline HfO₂ with an oxide layer of 75% Ga and 25% Pr", "family": "dipole layers between amorphous silica and largely crystalline hafnia", "design": {"dopant": "Ga", "codopant": "Pr", "share": 25}, "added_cations_1e14_per_cm2": {"Ga": 5.44, "Pr": 1.81}, "method": "Learned potentials made this structure. NEP89 quenched the two films, and PET-MAD relaxed them, and then, with every mass set to 25 u, melted the middle of the stack at 5000 K, held it at 3200 K for 4.5 ps, cooled it to 1400 K in 9 ps and then to 100 K, and relaxed it. r²SCAN in our DFT code at 500 eV (PAW, Γ point, dipole correction) then relaxed it for up to 12 steps, towards 0.12 eV/Å. Atoms tagged 0 stayed where the potentials put them, and those tagged 2 moved as one body. The undoped stacks' and crystalline oxides' values were calculated beforehand in our DFT code, with the same PAW files. A threshold shift is the vacuum step of a blank, which is the same stack with a layer of HfO₂, less this stack's. The learned potential is poor for open 4f shells, so it melted La in place of Pr, and only the DFT relaxation tells the two apart. There Pr is trivalent, with its 4f electrons held in the core, so their levels are left out of the gap.", "check_against_measurements": "This method missed its check: for six elements, differences between mean shifts were 0.32 V off, where 0.25 was allowed and predicting no change gives 0.44. That supports a large change's direction, and not its size. The other quantities are unchecked. No measured shift was compared for Ga. No measured shift was compared for Pr.", "limits": "There is no silicon channel, gate metal or fixed charge, and the layer was put at the interface by hand. The potentials have no explicit long-range electrostatics. PET-MAD's energies favour large dipoles more than r²SCAN's do, so it probably exaggerates differences between layers. The slab's free faces can set its gap. The melt's height is fixed by an assumed volume for each oxide, which the added thickness mostly repeats.", "note": "This is one small glass. Its step scatters from glass to glass by 0.6 to 1.2 V, depending on the layer, so only the mean of many is a prediction. A state's shares are as our DFT code divides it among the atoms, and another division would give other shares.", "caution": "Some of these results are doubtful; see the notes after them.", "zero_of_the_shifts": "The blank only adds HfO₂ to HfO₂, which should shift nothing, yet its vacuum step lies 0.26 ± 0.05 V from that of the stack with no layer, for an unknown cause. So the zero of these shifts is unsure by about that much, and those from the blank were mostly more negative than the measured ones. This layer's mean shift is negative from the blank and positive from the stack with no layer, so the calculation doesn't show which way it moves a threshold.", "threshold_shift_of_all_cells_V": {"mean": -0.034, "standard_error": 0.068, "cells": 127, "mean_from_the_stack_with_no_layer": 0.227}, "r2SCAN": {"vacuum_step_hafnia_less_silica_eV": -0.694, "slab_gap_eV": 4.057, "highest_filled_state_shares": {"Si": 0.02, "O": 0.94, "Hf": 0.03, "Pr": 0.0, "Ga": 0.0}, "lowest_empty_state_shares": {"Si": 0.06, "O": 0.59, "Hf": 0.06, "Pr": 0.06, "Ga": 0.23}, "threshold_shift_V": -1.085, "largest_force_left_eV_per_angstrom": 0.11, "dopants": {"Ga": {"effective_coordination_number": 3.97, "oxygen_bond_angstrom": 1.859, "share_of_its_oxygens_on_Si": 0.5, "share_of_its_oxygens_on_Hf": 0.45}, "Pr": {"effective_coordination_number": 4.65, "oxygen_bond_angstrom": 2.389, "share_of_its_oxygens_on_Si": 0.64, "share_of_its_oxygens_on_Hf": 0.27}}, "Si_O_Si_bridges": 41, "oxygens_on_one_Si": 14, "O_O_bonds": 0}, "structure_from_the_learned_potentials": {"cell_angstrom": [10.5, 10.5, 29.0], "elements": "Si O O Si O O O O O O O O O O Si O O O O Si O Si O Si O O O Si O O Si O Si Si O O O O O Si O O Si Si Si Si Si O O O O O O Si Si O O O Si Si Si Si O O O O O O Si Si O O O O O Hf O O Hf Hf O O O Hf Hf O Hf O Hf O O Hf O O O O O O O O O O Hf Hf O Hf O Hf Hf Hf O O Hf O O O O O O O O Hf O O O O O O Hf O O Hf O Hf Hf O Hf O Hf Hf Hf O O O O Pr Ga O Ga O O O Ga Ga O O Pr O Ga O O O Ga O", "tags": "01100000110010110111111101010010011001101110101111100110110000110000011012222112121222122211122222122121112111112111221112112121122211112221212211111111111111111111", "positions_angstrom": [[5.218, 5.362, 8.093], [1.202, 5.91, 11.546], [8.161, 3.78, 9.436], [4.324, 3.213, 6.204], [1.137, 1.319, 6.02], [6.629, 0.207, 6.222], [0.399, 10.289, 8.174], [4.559, 6.758, 7.534], [9.416, 5.965, 10.243], [4.351, 3.021, 15.583], [2.836, 3.386, 5.562], [2.194, 7.564, 6.75], [0.857, 7.881, 9.811], [7.838, 1.337, 8.34], [1.683, 3.143, 9.504], [9.419, 10.231, 12.906], [4.456, 1.588, 6.333], [9.475, 9.505, 10.22], [6.342, 6.562, 11.934], [9.628, 10.423, 14.526], [5.455, 5.664, 9.653], [4.464, 9.701, 9.594], [3.874, 0.115, 10.742], [7.122, 1.778, 11.916], [0.028, 6.51, 5.602], [1.219, 9.735, 11.779], [10.154, 7.907, 7.755], [0.174, 6.888, 10.861], [5.563, 3.87, 5.328], [4.366, 4.037, 7.627], [4.795, 1.526, 16.058], [4.326, 9.26, 6.382], [7.028, 4.199, 6.03], [9.466, 4.695, 9.156], [9.913, 7.75, 12.03], [3.38, 8.829, 8.746], [7.637, 2.713, 6.238], [6.346, 8.772, 14.232], [6.308, 2.28, 10.542], [1.472, 2.885, 6.299], [3.781, 6.337, 11.543], [5.281, 8.373, 10.275], [7.585, 8.148, 15.101], [0.607, 7.782, 6.432], [2.635, 5.134, 11.53], [0.201, 0.11, 6.553], [10.162, 9.411, 11.749], [7.387, 3.04, 12.932], [0.629, 10.287, 15.099], [8.978, 1.31, 14.97], [5.732, 0.797, 14.959], [1.792, 2.91, 7.89], [9.182, 0.542, 6.241], [5.217, 6.816, 10.804], [7.724, 2.216, 9.684], [9.522, 5.233, 7.651], [8.503, 1.576, 10.99], [2.726, 4.259, 10.157], [10.381, 8.952, 8.987], [7.81, 1.194, 6.738], [5.103, 0.162, 6.774], [3.623, 8.076, 7.321], [0.228, 3.866, 9.628], [1.68, 1.843, 10.39], [5.194, 0.178, 8.382], [0.514, 9.245, 5.718], [6.644, 5.122, 7.325], [0.252, 3.848, 5.826], [9.777, 5.136, 6.064], [5.614, 10.219, 13.756], [2.571, 4.333, 12.928], [8.309, 4.967, 5.342], [9.963, 3.894, 13.635], [5.478, 8.48, 21.847], [5.479, 5.761, 21.663], [1.981, 7.016, 23.244], [1.98, 5.762, 21.663], [5.366, 4.32, 17.966], [8.847, 5.73, 19.409], [5.476, 1.76, 23.236], [7.316, 9.882, 20.041], [3.726, 0.467, 23.601], [3.709, 9.683, 20.019], [7.227, 9.598, 22.133], [0.228, 4.353, 22.15], [1.975, 3.236, 21.854], [3.616, 8.57, 18.089], [7.225, 2.908, 23.67], [8.975, 1.76, 23.239], [8.978, 3.239, 21.858], [7.811, 5.241, 17.738], [3.944, 4.651, 16.523], [7.197, 1.797, 19.457], [7.227, 8.162, 23.666], [1.971, 0.512, 21.649], [8.982, 5.767, 21.669], [8.975, 0.514, 21.65], [1.98, 8.482, 21.846], [6.938, 7.013, 19.589], [0.226, 2.907, 23.672], [5.476, 0.51, 21.649], [1.603, 7.202, 18.416], [3.728, 4.35, 22.143], [2.136, 0.637, 19.593], [0.202, 4.842, 19.894], [5.503, 5.561, 19.57], [3.73, 8.164, 23.665], [2.121, 5.559, 19.492], [7.155, 3.186, 17.912], [0.524, 3.242, 17.441], [4.042, 6.709, 18.765], [3.761, 4.592, 20.143], [5.479, 7.014, 23.245], [5.508, 9.456, 18.191], [9.302, 7.579, 18.872], [2.309, 4.256, 17.932], [7.225, 0.466, 23.606], [3.731, 5.719, 23.618], [9.092, 2.571, 17.94], [3.64, 8.308, 16.208], [5.742, 1.647, 17.403], [3.729, 9.599, 22.129], [7.271, 4.411, 19.992], [0.632, 1.879, 19.054], [7.229, 5.719, 23.623], [10.383, 5.051, 17.096], [8.979, 8.485, 21.855], [0.184, 9.959, 19.997], [9.128, 0.913, 19.443], [5.478, 3.235, 21.851], [0.236, 5.72, 23.626], [1.975, 1.76, 23.237], [7.503, 3.746, 15.758], [5.464, 0.626, 19.436], [7.415, 8.597, 18.494], [5.325, 5.82, 15.604], [0.23, 9.601, 22.131], [0.223, 0.466, 23.606], [8.981, 7.017, 23.251], [0.184, 8.819, 17.985], [7.228, 4.353, 22.148], [3.784, 1.68, 19.378], [3.726, 2.908, 23.666], [0.233, 8.163, 23.665], [7.162, 7.755, 16.618], [4.005, 7.456, 14.282], [2.009, 0.942, 15.06], [6.492, 0.452, 12.575], [1.242, 3.307, 13.728], [1.961, 9.842, 18.035], [7.92, 6.605, 14.56], [8.972, 10.046, 17.969], [1.056, 6.349, 16.553], [2.349, 0.663, 11.608], [8.751, 9.21, 15.134], [3.396, 0.727, 16.206], [8.157, 5.456, 12.493], [2.021, 1.602, 13.29], [8.537, 2.941, 14.46], [4.147, 9.686, 13.45], [1.235, 2.684, 15.612], [2.511, 5.798, 15.609], [7.131, 5.622, 16.043], [0.192, 7.877, 16.292]]}, "structure_after_r2SCAN": {"cell_angstrom": [10.5, 10.5, 29.0], "elements": "Si O O Si O O O O O O O O O O Si O O O O Si O Si O Si O O O Si O O Si O Si Si O O O O O Si O O Si Si Si Si Si O O O O O O Si Si O O O Si Si Si Si O O O O O O Si Si O O O O O Hf O O Hf Hf O O O Hf Hf O Hf O Hf O O Hf O O O O O O O O O O Hf Hf O Hf O Hf Hf Hf O O Hf O O O O O O O O Hf O O O O O O Hf O O Hf O Hf Hf O Hf O Hf Hf Hf O O O O Pr Ga O Ga O O O Ga Ga O O Pr O Ga O O O Ga O", "tags": "01100000110010110111111101010010011001101110101111100110110000110000011012222112121222122211122222122121112111112111221112112121122211112221212211111111111111111111", "positions_angstrom": [[5.218, 5.362, 8.093], [1.183, 5.918, 11.566], [8.139, 3.836, 9.443], [4.324, 3.213, 6.204], [1.137, 1.319, 6.02], [6.629, 0.207, 6.222], [0.399, 10.289, 8.174], [4.559, 6.758, 7.534], [9.396, 5.973, 10.283], [4.744, 2.942, 15.253], [2.836, 3.386, 5.562], [2.194, 7.564, 6.75], [0.842, 7.85, 9.788], [7.838, 1.337, 8.34], [1.689, 3.203, 9.48], [9.666, 10.395, 12.873], [4.456, 1.588, 6.333], [9.464, 9.515, 10.201], [6.257, 6.522, 11.954], [9.844, 10.406, 14.512], [5.486, 5.645, 9.647], [4.498, 9.688, 9.571], [3.96, 0.131, 10.711], [7.223, 1.69, 11.828], [0.028, 6.51, 5.602], [1.296, 9.768, 11.556], [10.154, 7.907, 7.755], [0.165, 6.919, 10.896], [5.563, 3.87, 5.328], [4.366, 4.037, 7.627], [5.141, 1.463, 15.806], [4.326, 9.26, 6.382], [7.028, 4.199, 6.03], [9.466, 4.724, 9.162], [9.978, 7.848, 12.038], [3.38, 8.829, 8.746], [7.637, 2.713, 6.238], [6.677, 8.633, 13.97], [6.361, 2.266, 10.519], [1.472, 2.885, 6.299], [3.743, 6.416, 11.43], [5.344, 8.357, 10.201], [7.906, 8.008, 14.826], [0.607, 7.782, 6.432], [2.63, 5.189, 11.428], [0.201, 0.11, 6.553], [10.243, 9.478, 11.692], [7.474, 2.912, 12.883], [0.823, 10.354, 15.176], [9.057, 1.2, 15.013], [5.986, 0.614, 14.726], [1.792, 2.91, 7.89], [9.182, 0.542, 6.241], [5.224, 6.823, 10.757], [7.76, 2.249, 9.649], [9.522, 5.233, 7.651], [8.605, 1.605, 10.895], [2.695, 4.402, 10.007], [10.381, 8.952, 8.987], [7.81, 1.194, 6.738], [5.103, 0.162, 6.774], [3.623, 8.076, 7.321], [0.201, 3.857, 9.624], [1.774, 1.952, 10.417], [5.194, 0.178, 8.382], [0.514, 9.245, 5.718], [6.644, 5.122, 7.325], [0.252, 3.848, 5.826], [9.777, 5.136, 6.064], [5.854, 10.028, 13.542], [2.692, 4.29, 12.75], [8.309, 4.967, 5.342], [10.116, 3.726, 13.411], [6.024, 8.396, 21.507], [6.025, 5.677, 21.322], [2.527, 6.932, 22.904], [2.526, 5.678, 21.322], [5.81, 4.254, 17.644], [9.429, 5.648, 18.988], [6.022, 1.676, 22.896], [7.871, 9.804, 19.708], [4.272, 0.383, 23.26], [4.227, 9.602, 19.687], [7.773, 9.514, 21.793], [0.774, 4.269, 21.81], [2.521, 3.151, 21.514], [4.12, 8.48, 17.76], [7.77, 2.824, 23.33], [9.52, 1.676, 22.898], [9.523, 3.155, 21.517], [8.187, 5.202, 17.46], [4.367, 4.548, 16.245], [7.648, 1.692, 19.154], [7.773, 8.078, 23.326], [2.517, 0.428, 21.309], [9.528, 5.682, 21.329], [9.52, 0.429, 21.31], [2.526, 8.398, 21.506], [7.491, 6.968, 19.298], [0.771, 2.823, 23.332], [6.022, 0.425, 21.308], [2.112, 7.153, 18.092], [4.273, 4.266, 21.803], [2.63, 0.535, 19.264], [0.775, 4.691, 19.581], [6.067, 5.522, 19.235], [4.275, 8.08, 23.325], [2.687, 5.524, 19.195], [7.568, 3.111, 17.659], [0.934, 3.266, 17.349], [4.555, 6.611, 18.407], [4.316, 4.547, 19.812], [6.024, 6.93, 22.905], [6.025, 9.374, 17.876], [9.819, 7.514, 18.459], [2.786, 4.21, 17.648], [7.77, 0.382, 23.265], [4.277, 5.635, 23.277], [9.539, 2.593, 17.762], [4.141, 8.249, 15.909], [6.134, 1.585, 17.11], [4.274, 9.515, 21.789], [7.794, 4.324, 19.65], [1.112, 1.78, 18.766], [7.774, 5.635, 23.283], [10.759, 5.12, 17.091], [9.524, 8.401, 21.515], [0.691, 9.86, 19.652], [9.588, 0.821, 19.148], [6.024, 3.15, 21.511], [0.782, 5.636, 23.286], [2.52, 1.676, 22.897], [7.811, 3.681, 15.561], [5.933, 0.531, 19.116], [7.929, 8.524, 18.172], [5.709, 5.694, 15.236], [0.775, 9.516, 21.791], [0.769, 0.382, 23.266], [9.526, 6.933, 22.911], [0.671, 8.809, 17.565], [7.773, 4.269, 21.808], [4.265, 1.599, 19.088], [4.271, 2.824, 23.326], [0.778, 8.079, 23.325], [7.498, 7.582, 16.336], [4.372, 7.247, 13.987], [2.249, 0.964, 14.993], [6.692, 0.278, 12.344], [1.408, 3.252, 13.574], [2.466, 9.746, 17.713], [8.257, 6.487, 14.253], [9.453, 10.005, 17.628], [1.507, 6.283, 16.342], [2.44, 0.68, 11.531], [9.083, 9.054, 14.938], [3.702, 0.757, 16.036], [8.088, 5.227, 12.342], [2.2, 1.542, 13.21], [8.777, 2.794, 14.304], [4.415, 9.462, 13.216], [1.48, 2.716, 15.461], [2.912, 5.697, 15.348], [7.474, 5.556, 15.809], [0.694, 7.794, 15.911]]}, "notes_on_the_results": {"known_limit": "Where our DFT code holds a lanthanide's 4f shell in the core, it uses pslibrary's PAW files with an added f projector. That projector was set by agreement with VASP, so a repeat in VASP isn't wholly independent. "}, "run_times": ["melt and quench of 2 cells with the learned potential PET-MAD, 64 runs (164 atoms): 2,189 to 5,315 s each on 4 vCPUs (AMD EPYC, Intel Xeon).", "r²SCAN relaxation in our DFT code, 127 runs (164 atoms): 112 to 1,288 s each on 16 vCPUs (AMD EPYC, Intel Xeon).", "HSE06 single point in our DFT code, 4 runs (164 atoms): 423 to 804 s each on 16 vCPUs (AMD EPYC, Intel Xeon).", "r²SCAN relaxation in our DFT code (164 atoms): 599 s on 16 vCPUs (AMD EPYC)."]}